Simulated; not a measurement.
{"material": "ZnO with Ca on 25% of the cation sites, stress-free", "wanted": "its permittivity, stiffness and piezoelectric constants", "series": ["ZnO with 12 X on cation sites, in a cell of 48 formula units, stress-free: the element X changes", "ZnO with n Ca on cation sites, in a cell of 48 formula units, stress-free: the number n changes"], "method": "Plane-wave PAW DFT in our DFT code, at 0 K, in a neutral periodic cell of 48 formula units, Zn36Ca12O48, with a smooth cutoff centred at 570 eV (510 in HSE06). Structures were searched with the learned potential PET-MAD, and relaxed on the forces of r²SCAN+rVV10. The cations are in one fixed quasi-random arrangement. The cell's a and c are relaxed, and it keeps its hexagonal shape. Values in r²SCAN, PBEsol, LDA and HSE06 are each relaxed again in that functional, on its own lattice. Gaps are between the last filled and the first empty level on four k-points that include Γ, after a search for lower electronic states. Optical permittivities and Born charges are by perturbation theory, on k-points that our DFT code refines. The ions' harmonic response, the stiffness and the Berry phases are by finite differences on a shifted 2×2×2 k-mesh, and in HSE06 on those four points.", "definitions": "Permittivities are relative and at fixed strain, stiffnesses are at fixed field, and piezoelectric constants are the proper ones. All are those of one domain, with no part from moving walls, hopping defects or a change of phase. Axis 3 is c, from a cation to the anion that it bonds along c, and the tensors are averaged about it. d33f = e33/C33 and e31f = e31 − e33·C13/C33 are a clamped film's, kt² = e33²/(e33² + ε₀·ε33·C33), and the sound speed is the longitudinal one at open circuit. The effective polar frequency is that at which one vibration with all the Born charges' strength would give the ions' part of the permittivity. The shifts are means along axis 3, for a field or a strain along it, and linearity is tested only there. Coordinations are Hoppe's effective ones.", "known_errors": ["Mean errors of r²SCAN+rVV10 against measurements at room temperature, with marks that were set beforehand: undoped wurtzites' stiffness, 5% on 15 values (mark 10%); undoped wurtzites' piezoelectric constants, 17% on 6 values (mark 20%); undoped wurtzites' static permittivity, 8% on 5 values (mark 15%); d33 in wurtzite alloys other than AlScN, 57% on 4 values (mark 30%), which misses; their gain in d33, 37% on 6 changes with doping (mark 50%); wurtzites' optical permittivity, 12% on 11 values (mark 10%) and 37% on 5 changes with doping (mark 50%), which misses.", "For ZnO and its alloys alone, the sizes were off by these amounts: static permittivity +12 to +18% (2 values); constants e +9 to +43% (3 values); constants d +71 to +122% (2 values); stiffness −19 to +14% (5 values); optical permittivity +13 to +20% (7 values).", "Most alloys' measured values are films' or resonators', and laboratories differ by up to about half, so that error may not all be the method's. Strained films, GaN's piezoelectric constants and hosts other than AlN, GaN and ZnO weren't checked against measurements.", "Against denser k-meshes, in three alloys, the semilocal permittivities, stiffnesses and e33 moved by 0.2% at most, and the shears' e by under 2%.", "In 8 polar cells VASP, along our DFT code's patterns of shifts, differed on average by 12.6% in the ions' part of ε33, 1.2% in e33 and 0.3% in C33.", "In 12 nitride alloys, the standard deviation between two or three quasi-random arrangements was 0 to 8% in e33, 1 to 12% in d33f and 0 to 5% in ε33."], "phases": {"wurtzite": {"static_permittivity_33": {"r²SCAN+rVV10": 10.34, "r²SCAN": 10.42, "PBEsol": 11.02, "LDA": 10.5, "HSE06": 9.86}, "static_permittivity_11": {"r²SCAN+rVV10": 8.33, "r²SCAN": 8.42, "PBEsol": 9.06, "LDA": 8.59, "HSE06": 8.02}, "optical_permittivity_33": {"r²SCAN+rVV10": 3.95, "r²SCAN": 3.92, "PBEsol": 4.43, "LDA": 4.36, "HSE06": 3.53}, "optical_permittivity_11": {"r²SCAN+rVV10": 3.94, "r²SCAN": 3.9, "PBEsol": 4.38, "LDA": 4.32, "HSE06": 3.51}, "e33_C_per_m2": {"r²SCAN+rVV10": 1.83, "r²SCAN": 1.76, "PBEsol": 1.72, "LDA": 1.84, "HSE06": 1.61}, "e31_C_per_m2": {"r²SCAN+rVV10": -0.64, "r²SCAN": -0.62, "PBEsol": -0.61, "LDA": -0.65, "HSE06": -0.58}, "e15_C_per_m2": {"r²SCAN+rVV10": -0.45, "r²SCAN": -0.43, "PBEsol": -0.42, "LDA": -0.45, "HSE06": -0.39}, "d33_pm_per_V": {"r²SCAN+rVV10": 35.6, "r²SCAN": 32.9, "PBEsol": 33.1, "LDA": 35.3, "HSE06": 26.7}, "d31_pm_per_V": {"r²SCAN+rVV10": -14.8, "r²SCAN": -13.7, "PBEsol": -13.9, "LDA": -14.8, "HSE06": -11.1}, "d15_pm_per_V": {"r²SCAN+rVV10": -13.0, "r²SCAN": -12.0, "PBEsol": -12.7, "LDA": -13.0, "HSE06": -9.9}, "d33f_pm_per_V": {"r²SCAN+rVV10": 13.42, "r²SCAN": 12.89, "PBEsol": 12.85, "LDA": 12.85, "HSE06": 11.5}, "e31f_C_per_m2": {"r²SCAN+rVV10": -2.01, "r²SCAN": -1.91, "PBEsol": -1.87, "LDA": -2.04, "HSE06": -1.68}, "thickness_coupling_kt2_percent": {"r²SCAN+rVV10": 21.1, "r²SCAN": 19.7, "PBEsol": 18.4, "LDA": 20.2, "HSE06": 17.5}, "C33_GPa": {"r²SCAN+rVV10": 136, "r²SCAN": 136, "PBEsol": 134, "LDA": 143, "HSE06": 140}, "C11_GPa": {"r²SCAN+rVV10": 172, "r²SCAN": 172, "PBEsol": 168, "LDA": 182, "HSE06": 175}, "C12_GPa": {"r²SCAN+rVV10": 117, "r²SCAN": 113, "PBEsol": 109, "LDA": 121, "HSE06": 107}, "C13_GPa": {"r²SCAN+rVV10": 102, "r²SCAN": 100, "PBEsol": 98, "LDA": 109, "HSE06": 96}, "C44_GPa": {"r²SCAN+rVV10": 34, "r²SCAN": 35, "PBEsol": 33, "LDA": 35, "HSE06": 39}, "sound_speed_along_c_km_per_s": {"r²SCAN+rVV10": 5.95, "r²SCAN": 5.93, "PBEsol": 5.81, "LDA": 5.96, "HSE06": 5.96}, "gap_eV": {"r²SCAN+rVV10": 1.88, "r²SCAN": 1.93, "PBEsol": 1.43, "LDA": 1.52, "HSE06": 3.11}, "lattice_constants_A": {"r²SCAN+rVV10": [3.37, 5.2], "r²SCAN": [3.378, 5.229], "PBEsol": [3.365, 5.236], "LDA": [3.324, 5.163], "HSE06": [3.385, 5.265]}, "what_explains_them_in_r²SCAN+rVV10": {"c_over_a": 1.543, "mean_u": 0.3942, "least_and_most_buckling_of_a_column_A": [0.26, 0.65], "volume_per_cation_site_A3": 25.58, "density_g_per_cm3": 4.872, "by_element": {"Zn": {"coordination": 4.0, "bond_A": 1.978, "bader_charge_e": 1.27, "born_charge_11_33_e": [2.05, 2.05], "shift_against_O_pm_per_MV_per_cm": 0.35, "shift_against_O_pm_per_percent_of_strain": 1.22}, "Ca": {"coordination": 4.1, "bond_A": 2.221, "bader_charge_e": 1.54, "born_charge_11_33_e": [2.25, 2.35], "shift_against_O_pm_per_MV_per_cm": 0.62, "shift_against_O_pm_per_percent_of_strain": 3.2}, "O": {"coordination": 3.7, "bond_A": 2.011, "bader_charge_e": -1.34, "born_charge_11_33_e": [-2.1, -2.13]}}, "largest_shear_stress_that_the_held_shape_leaves_GPa": 0.4, "effective_polar_frequency_11_33_per_cm": [395, 332], "ions'_part_of_the_permittivity_33": {"linear": 6.39, "between fields of ±1 MV/cm": 6.39}, "with_the_ions_clamped": {"e33_C_per_m2": -0.54, "C33_GPa": 251}, "ions'_part_of_e33_C_per_m2": {"linear": 2.37, "between strains of ±0.5%": 2.37}}}}, "changes": {"from": "ZnO, stress-free", "the wurtzite phase's static permittivity along c": {"r²SCAN+rVV10": 0.82, "r²SCAN": 0.77, "PBEsol": 0.16, "LDA": 0.39, "HSE06": 0.82, "methods_agree_on_the_sign": "yes"}, "the wurtzite phase's e33, in C/m²": {"r²SCAN+rVV10": 0.5, "r²SCAN": 0.5, "PBEsol": 0.47, "LDA": 0.52, "HSE06": 0.45, "methods_agree_on_the_sign": "yes"}, "the wurtzite phase's d33 with its plane clamped, in pm/V": {"r²SCAN+rVV10": 7.47, "r²SCAN": 7.18, "PBEsol": 7.1, "LDA": 7.34, "HSE06": 6.2, "methods_agree_on_the_sign": "yes"}, "the wurtzite phase's thickness coupling kt², in %": {"r²SCAN+rVV10": 12.5, "r²SCAN": 11.9, "PBEsol": 11.5, "LDA": 12.7, "HSE06": 10.4, "methods_agree_on_the_sign": "yes"}, "the wurtzite phase's C33, in GPa": {"r²SCAN+rVV10": -87, "r²SCAN": -85, "PBEsol": -83, "LDA": -96, "HSE06": -79, "methods_agree_on_the_sign": "yes"}}, "r²SCAN+rVV10_structure_of_the_wurtzite_phase": {"cell_A": [[10.111, 0.0, 0.0], [0.0, 11.676, 0.0], [0.0, 0.0, 10.4]], "fractional_positions": {"Zn": "0.0021 0.0081 0.9983; 0.1648 0.2508 0.0015; 0.9991 0.1639 0.2515; 0.1621 0.4113 0.2412; 0.9889 0.0031 0.5014; 0.1465 0.2544 0.5021; 0.9915 0.1701 0.7529; 0.1599 0.4161 0.7556; 0.0017 0.4963 0.9957; 0.0021 0.6740 0.2555; 0.1506 0.9218 0.2605; 0.9913 0.4972 0.5049; 0.1515 0.7518 0.5102; 0.9837 0.6599 0.7400; 0.1581 0.9225 0.7436; 0.3265 0.1782 0.2715; 0.5102 0.4077 0.2688; 0.5121 0.2442 0.4989; 0.3340 0.4963 0.0109; 0.4958 0.7491 0.9945; 0.5118 0.9244 0.2614; 0.5106 0.7478 0.5061; 0.5049 0.9120 0.7432; 0.8371 0.2462 0.9991; 0.6737 0.1577 0.2633; 0.6780 0.9954 0.5112; 0.8334 0.2503 0.5066; 0.6771 0.1623 0.7471; 0.8417 0.4157 0.7590; 0.6661 0.5028 0.9953; 0.8355 0.7464 0.9988; 0.8396 0.9208 0.2528; 0.6835 0.5047 0.5088; 0.8316 0.7503 0.4984; 0.6803 0.6726 0.7582; 0.8473 0.9132 0.7457", "Ca": "0.1371 0.7552 0.9817; 0.3329 0.0002 0.0227; 0.5084 0.2626 0.0149; 0.3327 0.9923 0.4775; 0.3233 0.1613 0.7368; 0.5114 0.4176 0.7289; 0.3246 0.6749 0.2385; 0.3216 0.4927 0.4772; 0.3312 0.6694 0.7451; 0.6811 0.9897 0.9860; 0.8439 0.4121 0.2399; 0.6669 0.6726 0.2360", "O": "0.9984 0.0051 0.1902; 0.1631 0.2461 0.1959; 0.9920 0.1641 0.4424; 0.1333 0.4073 0.4285; 0.9975 0.0097 0.6909; 0.1407 0.2594 0.6908; 0.0013 0.1709 0.9443; 0.1683 0.4166 0.9504; 0.0218 0.5169 0.1841; 0.1472 0.7688 0.1936; 0.9950 0.6616 0.4469; 0.1377 0.9089 0.4477; 0.9997 0.4978 0.6947; 0.1401 0.7565 0.7043; 0.9693 0.6466 0.9276; 0.1581 0.9357 0.9310; 0.3303 0.0059 0.2437; 0.5033 0.2412 0.2299; 0.3263 0.1884 0.4643; 0.5234 0.4126 0.4624; 0.3337 0.9754 0.6908; 0.5168 0.2337 0.6884; 0.3275 0.1774 0.9510; 0.4984 0.4379 0.9408; 0.3394 0.4804 0.2137; 0.4955 0.7761 0.1825; 0.3293 0.6865 0.4635; 0.5274 0.9072 0.4482; 0.3150 0.4898 0.6878; 0.5224 0.7491 0.6949; 0.3311 0.6610 0.9703; 0.4961 0.9047 0.9312; 0.6725 0.9993 0.2015; 0.8323 0.2298 0.1895; 0.6755 0.1584 0.4536; 0.8325 0.4119 0.4529; 0.6770 0.9948 0.7051; 0.8330 0.2548 0.6970; 0.6803 0.1717 0.9356; 0.8330 0.4131 0.9558; 0.6530 0.4887 0.1855; 0.8510 0.7619 0.1878; 0.6705 0.6634 0.4491; 0.8344 0.9132 0.4435; 0.6971 0.5141 0.6994; 0.8338 0.7548 0.6876; 0.6665 0.6700 0.9550; 0.8654 0.9016 0.9344"}}, "run_times": ["one phase's search with PET-MAD, and its r²SCAN+rVV10 relaxations in our DFT code, 2 runs (96 atoms): 131 to 190 s each on 8 vCPUs (AMD EPYC, Intel Xeon).", "r²SCAN+rVV10 relaxations and responses to fields and strains, for 1 phase, in our DFT code (96 atoms): 3,470 s on 16 vCPUs (AMD EPYC).", "the phases relaxed again in r²SCAN, in our DFT code, with steps from PET-MAD (96 atoms): 49 s on 8 vCPUs (Intel Xeon).", "r²SCAN relaxations and responses to fields and strains, for 1 phase, in our DFT code (96 atoms): 2,601 s on 16 vCPUs (AMD EPYC).", "the phases relaxed again in PBEsol, in our DFT code, with steps from PET-MAD (96 atoms): 49 s on 8 vCPUs (Intel Xeon).", "PBEsol relaxations and responses to fields and strains, for 1 phase, in our DFT code (96 atoms): 2,309 s on 16 vCPUs (AMD EPYC).", "the phases relaxed again in LDA, in our DFT code, with steps from PET-MAD (96 atoms): 56 s on 8 vCPUs (Intel Xeon).", "LDA relaxations and responses to fields and strains, for 1 phase, in our DFT code (96 atoms): 5,319 s on 16 vCPUs (Intel Xeon).", "HSE06 relaxations and responses to fields and strains, for 1 phase, in our DFT code (96 atoms): 8,378 s on 16 vCPUs (AMD EPYC)."]}